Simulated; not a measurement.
{"formula": "Y4RuRh", "space_group": "C2/c", "property": "orbital make-up of the electronic states", "method": {"name": "r²SCAN, with Löwdin's projections of the states", "program": "our DFT code", "known_error": "In our tests on 61 crystals, our DFT code and VASP agreed within 0.05 eV on a centre and 1 point on a share nine times in ten, but another choice of orbitals often changes a share by 10 to 60% of itself, and typically moves a centre by 0.1 eV, or by 0.3 for an early metal's d and 0.7 for a metal's p."}, "notes": ["Our DFT code projects the states on free atoms' orbitals, made orthogonal by Löwdin's method, and our own script averages over energy, so counts and shares are approximate.", "A shell's centre is the mean energy of the middle 80% of its filled states, over all its element's atoms, and its marks are the means around their 10% and 90% points. Its count includes its share of the bonds, so a formally empty shell has one too.", "Energies are from the Fermi level, and states are counted down to −12 eV, or −17 for Y 4d. A shell may have gaps between its marks, so its centre is a mean and needn't be a level. Weight in a distant band can pull a mark far out, and the centre too.", "Densities of states are of both spins, and are converged to about 5%, except beside narrow peaks and in dips. Those at the Fermi level are averaged over about 0.1 eV, so beside a steep edge they take in its tail.", "The rest of the states lies in shells that aren't named, such as most elements' outer s, or in no orbital, as between the atoms. Most metals' empty p shells aren't projected on, so their neighbours' counts and shares take in part of that weight.", "The d shell of Y is wide enough to take in part of the neighbours' states, so its weight in the filled states and at the Fermi level can be too high."], "values": {"filled_shells": {"Y 4d": {"electrons_per_atom": 1.9, "centre_eV": -1.95, "lower_mark_eV": -3.2, "upper_mark_eV": -0.3}, "Ru 4d": {"electrons_per_atom": 7.5, "centre_eV": -2.14, "lower_mark_eV": -3.1, "upper_mark_eV": -1.2}, "Rh 4d": {"electrons_per_atom": 8.4, "centre_eV": -2.59, "lower_mark_eV": -3.2, "upper_mark_eV": -1.8}}, "states_at_the_fermi_level_per_eV_per_atom": 0.63, "mean_states_per_eV_per_atom_in_ranges_from_the_fermi_level": {"−1.5 to 0 eV": 0.66, "−0.3 to 0 eV": 0.66, "0 to 0.3 eV": 1.02, "0 to 1.5 eV": 1.08}, "shares_at_the_fermi_level_percent": {"Y 4d": 71, "Ru 4d": 5, "Rh 4d": 5, "the rest": 19}, "states_at_the_fermi_level_per_eV_per_atom_of_its_element": {"Y 4d": 0.68, "Ru 4d": 0.19, "Rh 4d": 0.19}}, "structure": {"cell": {"a": 8.952, "b": 13.023, "c": 6.343, "beta": 125.17}, "sites": [["Y", "8f", 0.1329, 0.1756, 0.1035], ["Y", "8f", 0.1972, 0.4358, 0.2636], ["Ru", "4e", 0, 0.9999, 0.25], ["Rh", "4e", 0, 0.6359, 0.25]], "relaxed_in": "r²SCAN", "starting_structure": "a calculated one from the Alexandria database"}, "ground_state": {"method": "r²SCAN", "program": "our DFT code", "energy_above_hull_meV_per_atom": 19, "magnetic_order": "none"}, "repeats": [{"of": "the analysis of the shells", "report": ["Our own script projected VASP's r²SCAN states of our DFT code's structure on free atoms' orbitals, made orthogonal by Löwdin's method, so counts and shares are approximate.", "Filled states per atom, of the shells that this analysis covers, with their centre, and in brackets their mean energies around the 10% and the 90% mark: Y 4d, 1.9 electrons at −1.94 eV (−3.20 to −0.32); Ru 4d, 7.5 electrons at −2.12 eV (−3.09 to −1.18); Rh 4d, 8.4 electrons at −2.58 eV (−3.15 to −1.78).", "Energies are from the Fermi level, and states are counted down to −12 eV, or −17 for Y 4d. A shell may have gaps between its marks, and a little weight in a distant band can pull either one far out. The d shell of Y is wide enough to take in part of its neighbours' states, so its count can be too high."]}, {"of": "the analysis of the Fermi level", "report": ["Our own script projected VASP's r²SCAN states of our DFT code's structure on free atoms' orbitals, made orthogonal by Löwdin's method, so counts and shares are approximate.", "States at the Fermi level, per eV and per atom of each element: Y 4d 0.682, Ru 4d 0.202 and Rh 4d 0.194. So the states there are 70% Y 4d, 5% Ru 4d, 5% Rh 4d and 20% in other orbitals. The d shell of Y is wide enough to take in part of its neighbours' states, so its share can be too high.", "All the states, of both spins, per eV and atom: 0.649 at the Fermi level. Below it they average 0.659 over 0.3 eV and 0.664 over 1.5 eV, and above it 1.020 and 1.077.", "Within 1.5 eV of the Fermi level, and averaged over about 0.1 eV, that density is highest (1.38) at the upper end of that range. It is lowest (0.43) at −0.65 eV."]}], "notes_on_the_results": {"notes": ["Within 1.5 eV of the Fermi level the density of states, per eV and atom and averaged over about 0.1 eV, is highest (1.40) at +1.45 eV. Within 1.5 eV of the Fermi level it is lowest (0.42) at −0.50 eV."]}, "run_times": {"this_property": ["Our DFT code, r²SCAN single point with density of states (12 atoms, 7×7×7 k-mesh, 12×12×12 k-mesh for the density of states): 94 s on 16 vCPUs (AMD EPYC)."]}}